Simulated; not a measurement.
{"formula": "RbK3(NO3)4", "space_group": "R32", "property": "spin–orbit splittings at the band edges", "method": {"name": "r²SCAN with spin–orbit coupling", "program": "dft", "known_error": "In our tests on 11 semiconductors with no atom heavier than tellurium, r²SCAN's split-off energies were typically 5% under the measured ones (in Carrier and Wei, arXiv:cond-mat/0403409), while its gaps are usually too narrow, and its spin splittings have had only one test against measurement (Sakano et al., arXiv:1205.3005)."}, "notes": ["The bands, and so the gap, were made self-consistent with spin–orbit coupling, with no atom moved.", "Coordinates of k are in the reciprocal axes of the conventional cell.", "The remaining notes are on the crystal's structure and ground state.", "The gap in r²SCAN is typically 20 to 30% too narrow, by our tests."], "structure": {"cell": {"a": 11.274, "c": 9.78}, "sites": [["Rb", "3a", 0, 0, 0], ["K", "9d", 0.5137, 0, 0], ["N", "3b", 0, 0, 0.5], ["N", "9e", 0.4859, 0, 0.5], ["O", "9e", 0.5971, 0, 0.5], ["O", "9e", 0.8889, 0, 0.5], ["O", "18f", 0.0418, 0.2226, 0.8246]], "relaxed_in": "r²SCAN", "starting_structure": "a calculated one from the Alexandria database"}, "values": {"r²SCAN_gap_without_the_coupling_eV": 3.63, "r²SCAN_gap_with_the_coupling_eV": 3.63, "valence_top_at": "Γ", "conduction_bottom_at": "zone-boundary point k = (0, 1, 0.5)", "valence_spin_splitting_meV": 0, "valence_spin_splitting_coefficient_α_eV_Å": "under 0.05", "conduction_spin_splitting_meV": 0, "conduction_spin_splitting_coefficient_α_eV_Å": "under 0.05"}, "ground_state": {"method": "r²SCAN", "program": "dft", "energy_above_hull_meV_per_atom": 31, "magnetic_order": "none"}, "notes_on_the_results": {"notes": ["Without the coupling, neither edge is a threefold level that lies clear of the other bands, so no split-off energy is given.", "Spins at the valence edge: the band's two branches lie within 1 meV of each other. Near Γ they have no splitting that is linear in k, or one with a coefficient under 0.05 eV Å.", "Spins at the conduction edge: the band's two branches lie within 1 meV of each other. Near the zone-boundary point k = (0, 1, 0.5) they have no splitting that is linear in k, or one with a coefficient under 0.05 eV Å."]}, "run_times": {"this_property": ["r²SCAN+SOC single point with band energies (20 atoms, 28 k-points, with a search for the band edges over many further k-points): 58 s on 16 vCPUs (Intel Xeon)."]}}